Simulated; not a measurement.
{"formula": "NiC6N2H4Br2", "space_group": "Pmc2_1", "property": "magnetic ground state among collinear orders", "method": {"name": "r²SCAN+rVV10", "program": "dft", "known_error": "On insulators without a U in our tests, it told rightly whether a magnet has a net moment or is an antiferromagnet in 124 of 135, missed measured ordered moments by 0.4 μB on average, and gave an order to 9 of 22 that really have none. Its competing phases and elements may have used one too. Put on one zero, their energies agreed within 0.13 meV per atom in nine of ten, but about one magnetic run in fifty ended in another state."}, "notes": ["The moments are spins alone, and a site's is that within a sphere whose radius is about 0.4 of its atom's shortest bond.", "A label such as N2 counts that element's sites, in the structure's order.", "Without a U, the gap in r²SCAN+rVV10 of a compound with moments on an open d shell can be several times too narrow."], "caution": "Some of these results are doubtful; see the notes after them.", "values": {"magnetic_order": "ferromagnetic", "kind_of_order_is_decided_in_this_method": false, "net_moment_μB_per_formula_unit": 2.0, "magnetisation_T": 0.11, "site_moments_μB": {"Ni": 1.52, "N2": 0.04, "Br1": 0.13, "Br2": 0.13}, "list_of_orders": [{"order": "parallel spins", "energy_meV_per_magnetic_atom": 0}, {"order": "spins opposed in none of the Ni–Ni pairs at 3.68 Å, all at 7.13 Å and none at 8.05 Å", "energy_meV_per_magnetic_atom": 0.1}, {"order": "spins opposed in none of the Ni–Ni pairs at 3.68 Å, all at 7.13 Å and half at 8.05 Å", "energy_meV_per_magnetic_atom": 0.2}, {"order": "spins opposed in none of the Ni–Ni pairs at 3.68 Å, none at 7.13 Å and half at 8.05 Å", "energy_meV_per_magnetic_atom": 0.2}, {"order": "spins opposed in all of the Ni–Ni pairs at 3.68 Å, all at 7.13 Å and none at 8.05 Å", "energy_meV_per_magnetic_atom": 11.2}]}, "structure": {"cell": {"a": 3.682, "b": 7.131, "c": 15.83}, "sites": [["Ni", "2a", 0, 0.101, 0], ["C", "2a", 0, 0.1426, 0.3364], ["C", "2a", 0, 0.1591, 0.1841], ["C", "2a", 0, 0.2517, 0.2617], ["C", "2a", 0, 0.4394, 0.1123], ["C", "2a", 0, 0.448, 0.2637], ["C", "2a", 0, 0.459, 0.6872], ["N", "2a", 0, 0.0492, 0.3958], ["N", "2a", 0, 0.2512, 0.1108], ["H", "2a", 0, 0.0078, 0.1807], ["H", "2a", 0, 0.3077, 0.684], ["H", "2a", 0, 0.4772, 0.8233], ["H", "2a", 0, 0.4906, 0.5517], ["Br", "2b", 0.5, 0.1172, 0.5569], ["Br", "2b", 0.5, 0.311, 0.9386]], "relaxed_in": "r²SCAN+rVV10", "starting_structure": "a measured one from the Crystallography Open Database"}, "ground_state": {"method": "r²SCAN+rVV10", "program": "dft", "energy_above_hull_meV_per_atom": 246}, "notes_on_the_results": {"notes": ["By their coarse meshes of k-points, the list's energies can be several meV off.", "The magnetic order is undecided, since the lowest states are too close to rank with confidence. One of them has opposed spins and no net moment, and the values are for another.", "This is the lowest state found from 15 collinear starts. The list's distances and energies, per Ni, are from rougher runs with fewer k-points, on the structure relaxed from parallel spins. With the full k-points, and relaxed only where that promised a gain, the best other state lies 0.1 meV per Ni higher. In the rougher runs, an opposed order at +0.6 meV per Ni has a gap in r²SCAN+rVV10 that is 0.29 eV wider than parallel spins'. The list leaves out further states, from +0.3 up."]}}